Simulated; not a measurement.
{"material": "amorphous SiO₂/largely crystalline HfO₂ with an oxide layer of 75% Nb and 25% Mg", "family": "dipole layers between amorphous silica and largely crystalline hafnia", "design": {"dopant": "Mg", "codopant": "Nb", "share": 75}, "added_cations_1e14_per_cm2": {"Mg": 1.81, "Nb": 5.44}, "method": "Learned potentials made this structure. NEP89 quenched the two films, and PET-MAD relaxed them, and then, with every mass set to 25 u, melted the middle of the stack at 5000 K, held it at 3200 K for 4.5 ps, cooled it to 1400 K in 9 ps and then to 100 K, and relaxed it. r²SCAN at 500 eV (PAW, Γ point, dipole correction) then relaxed it for up to 12 steps, towards 0.12 eV/Å. Atoms tagged 0 stayed where the potentials put them, and those tagged 2 moved as one body. The undoped stacks' and crystalline oxides' values were calculated beforehand in the DFT code, with the same PAW files. A threshold shift is the vacuum step of a blank, which is the same stack with a layer of HfO₂, less this stack's.", "check_against_measurements": "This method missed its check: for six elements, differences between mean shifts were 0.32 V off, where 0.25 was allowed and predicting no change gives 0.44. That supports a large change's direction, and not its size. The other quantities are unchecked. No measured shift was compared for Nb.", "limits": "There is no silicon channel, gate metal or fixed charge, and the layer was put at the interface by hand. The potentials have no explicit long-range electrostatics. PET-MAD's energies favour large dipoles more than r²SCAN's do, so it probably exaggerates differences between layers. The slab's free faces can set its gap. The melt's height is fixed by an assumed volume for each oxide, which the added thickness mostly repeats.", "note": "This is one small glass. Its step scatters from glass to glass by 0.6 to 1.2 V, depending on the layer, so only the mean of many is a prediction. A state's shares are as the DFT code divides it among the atoms, and another division would give other shares.", "zero_of_the_shifts": "The blank only adds HfO₂ to HfO₂, which should shift nothing, yet its vacuum step lies 0.26 ± 0.05 V from that of the stack with no layer, for an unknown cause. So the zero of these shifts is unsure by about that much, and those from the blank were mostly more negative than the measured ones. This layer's mean shift is negative from the blank and positive from the stack with no layer, so the calculation doesn't show which way it moves a threshold.", "threshold_shift_of_all_cells_V": {"mean": -0.23, "standard_error": 0.07, "cells": 128, "mean_from_the_stack_with_no_layer": 0.035}, "r2SCAN": {"vacuum_step_hafnia_less_silica_eV": -0.325, "slab_gap_eV": 2.936, "highest_filled_state_shares": {"O": 0.96, "Si": 0.0, "Hf": 0.04, "Nb": 0.0, "Mg": 0.0}, "lowest_empty_state_shares": {"O": 0.32, "Si": 0.0, "Hf": 0.07, "Nb": 0.61, "Mg": 0.0}, "threshold_shift_V": -1.293, "largest_force_left_eV_per_angstrom": 0.1, "dopants": {"Mg": {"effective_coordination_number": 3.76, "oxygen_bond_angstrom": 2.017, "share_of_its_oxygens_on_Si": 0.29, "share_of_its_oxygens_on_Hf": 0.14}, "Nb": {"effective_coordination_number": 4.52, "oxygen_bond_angstrom": 1.912, "share_of_its_oxygens_on_Si": 0.12, "share_of_its_oxygens_on_Hf": 0.65}}, "Si_O_Si_bridges": 45, "oxygens_on_one_Si": 6, "O_O_bonds": 0}, "structure_from_the_learned_potentials": {"cell_angstrom": [10.5, 10.5, 29.0], "elements": "O O O O Si O Si O O O O O Si O O Si Si Si O Si Si O O O Si O Si O O Si O O O Si O O O O O Si Si O O Si O O O O O Si Si O O O O O O Si Si O Si O O O Si Si O O Si O O Si O O Hf Hf O O O O O O O O O Hf Hf O Hf O Hf Hf Hf Hf O O Hf O Hf O O O O O O O O Hf Hf O Hf Hf Hf O O O Hf O O O O O O Hf O Hf O O O O O O Hf Hf O O O Hf O O O O Hf Hf O O Nb O O O Nb O Nb Mg Nb O O O O O Nb O O Mg O O O O Nb", "tags": "1011000011011110101110010000111011011111000100010111010000001110010100101121121211222112121112222122121112122222112222212112111112122121111222121111111111111111111111111", "positions_angstrom": [[2.955, 7.636, 10.46], [8.443, 6.073, 7.613], [6.311, 5.461, 12.314], [3.787, 9.931, 11.37], [9.724, 2.888, 8.094], [2.887, 0.908, 7.799], [4.263, 3.494, 6.766], [10.034, 6.24, 5.603], [0.746, 9.381, 9.849], [9.219, 10.491, 11.409], [4.219, 4.968, 6.1], [10.003, 6.602, 9.981], [3.941, 1.723, 8.906], [4.881, 5.954, 10.2], [1.018, 5.992, 12.188], [7.697, 0.242, 5.624], [2.876, 0.744, 11.636], [8.454, 5.959, 5.98], [7.168, 1.656, 11.193], [2.184, 4.927, 11.671], [4.948, 6.087, 11.822], [3.634, 6.554, 7.961], [2.22, 6.694, 5.797], [1.265, 0.405, 11.694], [1.938, 1.7, 6.712], [7.77, 4.581, 5.39], [6.352, 8.117, 5.884], [4.83, 7.526, 5.739], [7.929, 5.089, 10.196], [7.14, 1.325, 9.594], [8.191, 3.877, 12.746], [3.028, 2.708, 6.01], [8.906, 8.718, 8.696], [9.037, 5.595, 9.086], [8.655, 2.882, 6.907], [8.631, 1.998, 9.128], [4.884, 7.667, 12.253], [3.57, 5.41, 12.427], [3.263, 1.691, 10.381], [7.897, 0.576, 12.155], [7.491, 9.409, 8.267], [9.236, 10.458, 5.18], [0.541, 7.594, 7.698], [0.16, 9.806, 11.296], [6.641, 9.567, 5.152], [3.904, 3.24, 8.359], [10.012, 4.357, 8.729], [7.049, 10.17, 9.601], [6.643, 8.289, 7.466], [3.435, 6.338, 9.554], [7.825, 5.139, 11.846], [2.505, 8.479, 13.112], [7.672, 0.173, 7.258], [0.044, 8.346, 12.0], [0.144, 10.117, 7.465], [0.609, 8.67, 5.297], [5.844, 3.1, 6.596], [0.024, 8.908, 8.546], [0.727, 7.261, 6.097], [7.322, 1.73, 5.072], [10.219, 6.827, 11.586], [2.621, 0.49, 16.214], [2.396, 5.151, 10.065], [1.306, 0.767, 5.54], [0.179, 10.134, 5.835], [3.476, 8.42, 11.824], [0.671, 2.4, 7.513], [8.836, 6.359, 12.283], [3.73, 6.478, 6.364], [7.495, 7.1, 5.338], [5.592, 1.554, 9.015], [7.357, 3.101, 5.978], [10.36, 3.237, 14.328], [2.38, 9.094, 19.863], [7.496, 7.124, 23.5], [4.673, 3.733, 19.338], [10.064, 10.44, 18.308], [8.644, 1.874, 23.928], [6.428, 4.186, 18.123], [8.97, 3.625, 22.115], [0.868, 2.517, 17.699], [7.414, 1.4, 18.243], [3.394, 5.37, 23.926], [0.996, 3.621, 21.922], [0.957, 8.873, 23.881], [9.319, 1.852, 18.104], [6.123, 7.203, 19.729], [8.645, 8.872, 23.928], [5.597, 4.082, 16.265], [6.245, 3.626, 21.915], [4.188, 10.447, 19.59], [8.282, 3.136, 14.582], [0.943, 10.498, 19.845], [7.496, 3.624, 23.502], [3.4, 8.877, 23.924], [6.204, 8.875, 23.869], [4.836, 8.876, 22.395], [10.438, 7.14, 18.339], [10.088, 8.874, 22.406], [3.399, 1.874, 23.924], [2.628, 6.537, 18.563], [3.715, 3.624, 22.107], [9.627, 9.026, 16.328], [8.873, 9.004, 13.964], [10.274, 8.81, 20.204], [3.72, 7.124, 22.115], [6.779, 9.958, 12.535], [4.835, 1.876, 22.394], [7.499, 0.122, 23.501], [0.955, 1.875, 23.883], [10.087, 1.875, 22.407], [2.249, 3.622, 23.505], [6.161, 0.913, 16.861], [7.716, 4.603, 15.875], [8.968, 7.127, 22.11], [6.199, 5.375, 23.872], [2.249, 7.124, 23.506], [6.246, 7.122, 21.913], [0.998, 7.127, 21.921], [8.333, 7.067, 17.009], [3.719, 0.127, 22.108], [0.764, 0.646, 14.386], [4.607, 2.31, 17.292], [2.254, 0.123, 23.506], [0.305, 5.452, 20.301], [8.163, 5.211, 17.944], [10.332, 6.586, 14.723], [2.698, 3.549, 19.396], [3.98, 4.612, 17.518], [0.952, 5.378, 23.873], [4.998, 10.218, 17.867], [8.642, 5.377, 23.924], [4.833, 5.373, 22.397], [1.313, 7.224, 19.804], [6.203, 1.877, 23.868], [2.491, 0.906, 18.875], [6.379, 2.429, 15.305], [0.813, 3.658, 19.718], [10.377, 1.85, 20.172], [8.972, 0.124, 22.115], [0.998, 0.123, 21.926], [6.247, 0.123, 21.915], [9.462, 0.099, 15.021], [10.083, 5.377, 22.4], [7.612, 8.667, 19.064], [9.033, 1.766, 16.106], [2.618, 1.983, 17.15], [2.648, 7.375, 15.819], [4.793, 1.827, 20.187], [8.422, 1.23, 13.561], [6.396, 9.091, 14.176], [5.273, 7.267, 17.884], [8.862, 7.5, 15.185], [1.691, 7.016, 14.171], [3.796, 6.519, 16.999], [7.17, 10.138, 15.592], [3.064, 1.24, 13.167], [7.758, 6.098, 19.58], [2.452, 3.037, 15.37], [1.782, 3.494, 12.272], [1.464, 2.462, 13.936], [5.021, 8.811, 20.343], [4.847, 5.699, 15.5], [2.837, 10.043, 14.453], [4.972, 5.478, 20.246], [4.714, 9.461, 14.626], [9.438, 3.828, 18.557], [7.005, 7.339, 14.542], [9.238, 8.561, 18.295]]}, "structure_after_r2SCAN": {"cell_angstrom": [10.5, 10.5, 29.0], "elements": "O O O O Si O Si O O O O O Si O O Si Si Si O Si Si O O O Si O Si O O Si O O O Si O O O O O Si Si O O Si O O O O O Si Si O O O O O O Si Si O Si O O O Si Si O O Si O O Si O O Hf Hf O O O O O O O O O Hf Hf O Hf O Hf Hf Hf Hf O O Hf O Hf O O O O O O O O Hf Hf O Hf Hf Hf O O O Hf O O O O O O Hf O Hf O O O O O O Hf Hf O O O Hf O O O O Hf Hf O O Nb O O O Nb O Nb Mg Nb O O O O O Nb O O Mg O O O O Nb", "tags": "1011000011011110101110010000111011011111000100010111010000001110010100101121121211222112121112222122121112122222112222212112111112122121111222121111111111111111111111111", "positions_angstrom": [[3.08, 7.64, 10.441], [8.443, 6.073, 7.613], [6.407, 5.407, 12.315], [3.962, 9.927, 11.292], [9.724, 2.888, 8.094], [2.887, 0.908, 7.799], [4.263, 3.494, 6.766], [10.034, 6.24, 5.603], [0.833, 9.372, 9.797], [9.367, 10.516, 11.311], [4.219, 4.968, 6.1], [10.06, 6.616, 9.951], [3.97, 1.718, 8.889], [4.977, 5.923, 10.174], [1.101, 5.947, 12.115], [7.697, 0.242, 5.624], [3.024, 0.707, 11.612], [8.454, 5.959, 5.98], [7.261, 1.658, 11.19], [2.294, 4.914, 11.646], [5.07, 6.077, 11.798], [3.634, 6.554, 7.961], [2.22, 6.694, 5.797], [1.428, 0.338, 11.692], [1.938, 1.7, 6.712], [7.77, 4.581, 5.39], [6.352, 8.117, 5.884], [4.83, 7.526, 5.739], [7.965, 5.134, 10.187], [7.167, 1.322, 9.598], [8.395, 3.887, 12.674], [3.028, 2.708, 6.01], [8.908, 8.724, 8.705], [9.069, 5.618, 9.078], [8.655, 2.882, 6.907], [8.651, 1.988, 9.112], [5.064, 7.664, 12.174], [3.658, 5.469, 12.412], [3.319, 1.682, 10.36], [8.08, 0.607, 12.119], [7.491, 9.409, 8.267], [9.236, 10.458, 5.18], [0.541, 7.594, 7.698], [0.294, 9.79, 11.26], [6.641, 9.567, 5.152], [3.904, 3.24, 8.359], [10.012, 4.357, 8.729], [7.046, 10.167, 9.599], [6.643, 8.289, 7.466], [3.523, 6.329, 9.553], [7.931, 5.155, 11.836], [2.708, 8.493, 13.078], [7.672, 0.173, 7.258], [0.182, 8.332, 11.954], [0.144, 10.117, 7.465], [0.609, 8.67, 5.297], [5.844, 3.1, 6.596], [0.024, 8.908, 8.546], [0.727, 7.261, 6.097], [7.322, 1.73, 5.072], [10.322, 6.818, 11.558], [2.978, 0.581, 16.17], [2.499, 5.135, 10.043], [1.306, 0.767, 5.54], [0.179, 10.134, 5.835], [3.656, 8.425, 11.778], [0.671, 2.4, 7.513], [8.929, 6.39, 12.268], [3.73, 6.478, 6.364], [7.495, 7.1, 5.338], [5.627, 1.576, 9.003], [7.357, 3.101, 5.978], [10.652, 3.273, 14.31], [2.841, 9.169, 19.769], [8.024, 7.192, 23.388], [5.089, 3.795, 19.254], [10.512, 10.501, 18.185], [9.172, 1.943, 23.816], [6.81, 4.204, 18.015], [9.498, 3.694, 22.003], [1.255, 2.604, 17.607], [7.814, 1.404, 18.243], [3.921, 5.439, 23.814], [1.524, 3.69, 21.81], [1.485, 8.942, 23.769], [9.694, 1.879, 18.059], [6.57, 7.26, 19.61], [9.173, 8.941, 23.816], [5.948, 4.137, 16.155], [6.772, 3.695, 21.804], [4.614, 10.508, 19.528], [8.602, 3.177, 14.514], [1.382, 10.557, 19.741], [8.024, 3.693, 23.39], [3.927, 8.946, 23.813], [6.731, 8.944, 23.758], [5.363, 8.945, 22.283], [10.996, 7.265, 18.18], [10.615, 8.943, 22.294], [3.926, 1.943, 23.812], [3.142, 6.597, 18.509], [4.243, 3.693, 21.995], [9.959, 9.058, 16.227], [9.099, 9.02, 13.916], [10.741, 8.867, 20.096], [4.248, 7.193, 22.003], [7.004, 9.964, 12.517], [5.363, 1.945, 22.283], [8.027, 0.191, 23.39], [1.482, 1.944, 23.771], [10.615, 1.944, 22.295], [2.777, 3.691, 23.393], [6.556, 0.994, 16.836], [8.067, 4.681, 15.76], [9.496, 7.196, 21.998], [6.727, 5.444, 23.76], [2.777, 7.193, 23.394], [6.774, 7.191, 21.802], [1.526, 7.196, 21.809], [8.794, 7.072, 16.975], [4.247, 0.196, 21.996], [1.042, 0.665, 14.385], [5.001, 2.381, 17.206], [2.782, 0.192, 23.395], [0.767, 5.527, 20.171], [8.541, 5.209, 17.86], [10.64, 6.629, 14.615], [3.113, 3.579, 19.255], [4.377, 4.674, 17.417], [1.479, 5.447, 23.762], [5.382, 10.282, 17.78], [9.169, 5.446, 23.813], [5.36, 5.442, 22.285], [1.798, 7.291, 19.696], [6.731, 1.946, 23.757], [2.921, 0.991, 18.81], [6.732, 2.466, 15.238], [1.233, 3.719, 19.61], [10.826, 1.896, 20.071], [9.5, 0.193, 22.004], [1.525, 0.192, 21.814], [6.774, 0.192, 21.803], [9.72, 0.127, 14.96], [10.611, 5.446, 22.289], [8.077, 8.713, 18.968], [9.331, 1.788, 16.064], [3.007, 2.076, 17.106], [3.007, 7.432, 15.764], [5.245, 1.896, 20.08], [8.688, 1.261, 13.487], [6.677, 9.108, 14.174], [5.753, 7.277, 17.738], [9.16, 7.502, 15.126], [2.017, 6.995, 14.158], [4.216, 6.58, 16.894], [7.47, 10.184, 15.547], [3.282, 1.214, 13.122], [8.199, 6.128, 19.474], [2.792, 3.115, 15.29], [1.984, 3.462, 12.237], [1.756, 2.468, 13.938], [5.501, 8.875, 20.222], [5.151, 5.715, 15.347], [3.101, 10.031, 14.466], [5.437, 5.539, 20.14], [4.982, 9.448, 14.581], [9.817, 3.852, 18.491], [7.273, 7.362, 14.563], [9.706, 8.608, 18.206]]}, "run_times": ["melt and quench of 2 cells with the learned potential PET-MAD, 64 runs (169 atoms): 3,470 to 7,090 s each on 4 vCPUs (AMD EPYC, Intel Xeon).", "r²SCAN relaxation, 128 runs (169 atoms): 114 to 1,054 s each on 16 vCPUs (AMD EPYC, Intel Xeon).", "HSE06 single point, 4 runs (169 atoms): 475 to 845 s each on 16 vCPUs (AMD EPYC, Intel Xeon)."]}